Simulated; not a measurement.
{"formula": "CaAlSiN3", "space_group": "P2_1", "property": "surface energy and band edges", "of": {"face": "(1 0 0)", "termination": "AlN, with Ca at 0.10 Å beneath it as cut"}, "method": {"name": "r²SCAN on a slab, with HSE06 for the band edges that are marked so", "program": "dft", "known_error": "In our tests on ten faces, ionisation energies were on average 0.4 eV off in HSE06 and 0.8 in r²SCAN, and up to 1.1 and 1.7 too low (MgO), and seven faces' affinities 0.3 and 0.4 eV off on average, and up to 0.9 and 1.2; the surface energy is untested."}, "notes": ["The band edges are the crystal's own, and leave out the face's states in the gap.", "The cut breaks 7.0 Al–N (1.86 Å) and 7.0 Ca–N (2.49 Å) bonds per nm², for the two new faces together.", "The slab is bare and stoichiometric. A learned potential (PET-OMat) chose its cut and starting positions, from which r²SCAN relaxed it, with its middle held. A reconstruction may have been missed.", "The remaining notes are on the crystal's structure and ground state.", "The gap in r²SCAN is typically 20 to 30% too narrow, by our tests."], "caution": "Some of these results are doubtful; see the notes after them.", "structure": {"cell": {"a": 5.648, "b": 5.043, "c": 5.662, "beta": 119.6}, "sites": [["Ca", "2a", 0.1905, 0, 0.0059], ["Al", "2a", 0.1683, 0.4686, 0.6528], ["Si", "2a", 0.4833, 0.9722, 0.6499], ["N", "2a", 0.1739, 0.1059, 0.5836], ["N", "2a", 0.2604, 0.5061, 0.0166], ["N", "2a", 0.4213, 0.6305, 0.5672]], "relaxed_in": "r²SCAN", "starting_structure": "a guess, made by putting other elements into another crystal's structure, and relaxing or resizing it with learned potentials", "slab": {"atoms": 60, "thickness_A": 24.6, "surface_cell": {"a": 5.04, "b": 5.66, "gamma": 90.0}}}, "values": {"surface_energy_J_per_m2": 1.64, "ionisation_energy_eV": 3.86, "electron_affinity_eV": 0.03, "ionisation_energy_hse06_eV": 4.35, "electron_affinity_hse06_eV": -0.39, "gap_at_face_eV": 2.89, "empty_surface_states_below_conduction_bottom_eV": 0.94, "tensile_surface_stress_averaged_over_directions_N_per_m": 1.9, "outer_atoms_move_out_from_slab_middle_A": {"N": 0.0, "Al": -0.31}}, "ground_state": {"method": "r²SCAN", "program": "dft", "energy_above_hull_meV_per_atom": 0, "magnetic_order": "none"}, "notes_on_the_results": {"notes": ["The lowest of the face's empty states lies only 0.97 eV under the vacuum level, and so may reach well outside the face."]}, "run_times": {"this_property": ["The learned potential PET-OMat, first guess at the structure, which DFT may not use (12 atoms): 10 s on 4 vCPUs (AMD EPYC).", "The learned potential PET-OMat, screening and relaxations of candidate slabs, 3 runs (at most 128 atoms): from 89 s (1 face) to 8.8 min (12 faces) on 16 vCPUs (AMD EPYC), summing to 12 min.", "r²SCAN relaxation in a fixed cell, 6 runs (12 k-points, cell with vacuum): from 13 s (36 atoms, 5 steps) to 27 s (60 atoms, 6 steps) on 16 vCPUs (AMD EPYC), summing to 1.9 min.", "r²SCAN single point, 9 runs: from 8 s (12 atoms, 80 k-points) to 33 s (36 atoms, 16 k-points, cell with vacuum) on 4 vCPUs (AMD EPYC), summing to 2.9 min.", "r²SCAN single point, 6 runs: from 15 s (60 atoms, 16 k-points, cell with vacuum) to 2.4 min (60 atoms, 110 k-points, cell with vacuum) on 16 vCPUs, summing to 4.3 min.", "r²SCAN single point with band energies, 3 runs (60 atoms, 16 k-points, bands at 28 k-points, cell with vacuum): 44 to 53 s each on 16 vCPUs (AMD EPYC), summing to 2.5 min.", "r²SCAN single point with band energies, 2 runs (12 atoms, bands at 1 k-point): 7 s (36 k-points) and 7 s (56 k-points) on 4 vCPUs (AMD EPYC).", "HSE06 single point with band energies (12 atoms, 36 k-points, bands at 2 k-points): 12 s on 16 vCPUs (AMD EPYC).", "HSE06 single point, 3 runs (36 atoms, 9 k-points, cell with vacuum): 25 to 37 s each on 16 vCPUs, summing to 91 s.", "Together these used 6.2 vCPU-hours.", "These runs were for 4 cuts of its faces together."]}}